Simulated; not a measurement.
{"formula": "La2Rh4Sb3", "space_group": "Cmce", "property": "Mössbauer parameters", "of": {"nucleus": "121Sb"}, "method": {"name": "r²SCAN", "program": "dft", "known_error": "In our tests its isomer shifts missed 16 measured ones by 0.5 mm/s on average, and its quadrupole couplings missed 83 measured ones of various elements, three of them Sb's, by 10% in the median."}, "notes": ["The parameters are for atoms at rest. Velocities are for the γ ray of 37.13 keV. The coupling is eQVzz, for the ground level's tabulated quadrupole moment Q of −543 mb (Stone, IAEA, INDC(NDS)-0833, 2021). A site's number counts its element's sites in the structure's order.", "The isomer shift is against InSb, from the density at the nucleus by a straight line that is fitted to the measured shifts of 16 sites. In our tests that line put InSb itself at +0.47 mm/s, and not at zero. How well it ranks similar crystals hasn't been tested.", "Spin–orbit coupling is left out, which can move the gradients at and beside Sb. In our tests it moved some heavy elements' by next to nothing, and Bi's in Bi₂Se₃ by over half."], "structure": {"cell": {"a": 6.232, "b": 16.166, "c": 7.373}, "sites": [["La", "8f", 0, 0.1028, 0.4219], ["Rh", "8e", 0.25, 0.4266, 0.25], ["Rh", "8f", 0, 0.1723, 0.0147], ["Sb", "4a", 0, 0, 0], ["Sb", "8e", 0.25, 0.2611, 0.25]], "relaxed_in": "r²SCAN", "starting_structure": "a calculated one from the Alexandria database"}, "values": {"sites": {"Sb1": {"isomer_shift_mm_per_s": 2.68, "quadrupole_coupling_mm_per_s": -2.56, "Vzz_1e21_V_per_m2": 5.83, "asymmetry": 0.3, "Vzz_axis": "at 81° to its shortest bond (to Rh)"}, "Sb2": {"isomer_shift_mm_per_s": 0.76, "quadrupole_coupling_mm_per_s": -7.4, "Vzz_1e21_V_per_m2": 16.9, "asymmetry": 0.75, "Vzz_axis": "at 90° to its shortest bond (to Rh)"}}, "mean_isomer_shift_mm_per_s": 1.4}, "ground_state": {"method": "r²SCAN", "program": "dft", "energy_above_hull_meV_per_atom": 44, "magnetic_order": "none"}, "notes_on_the_results": {"notes": ["By Löwdin's projections, Sb1's valence shell holds 1.46 s and 3.48 p electrons, of which the p orbital along the axis of Vzz holds 1.14 electrons, and the two across it 1.17 each on average; Sb2's valence shell holds 1.54 s and 3.31 p electrons, of which the p orbital along the axis of Vzz holds 1.00 electrons, and the two across it 1.16 each on average. These counts move charge from anions to cations, so they compare only between sites with like neighbours, and to about 0.03 electron. In our tests an imbalance of under 0.2 electron followed the gradient poorly. In a few test crystals an s electron was worth about −19 mm/s of shift, and a p electron +1."]}, "run_times": {"this_property": ["r²SCAN single point with electric field gradients, 2 runs (18 atoms): 20 s (240 k-points) and 47 s (480 k-points) on 16 vCPUs (Intel Xeon).", "r²SCAN single point (18 atoms, 240 k-points): 22 s on 16 vCPUs (Intel Xeon).", "Together these used 24 vCPU-minutes."]}}